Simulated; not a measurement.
{"formula": "NbRe", "space_group": "Pm-3m", "property": "relaxed structure and formation energy", "method": {"name": "r²SCAN", "program": "our DFT code", "known_error": "On alloys and other crystals with few anions or none in our tests, it missed measured formation enthalpies by 0.05 eV per atom and volumes by 1.5% on average. Its competing phases and elements may have used any of our builds. Put on one zero, their energies agreed within 0.13 meV per atom in nine of ten, but about one magnetic run in fifty ended in another state."}, "notes": ["A learned potential took the relaxation's first steps, and DFT finished it. No distortion of lower symmetry was looked for, except any that an order of spins or orbitals brings, so the crystal may be unstable against one.", "The values with spin–orbit coupling rest on a further run, with no atom moved. All the others leave it out. In our tests on six compounds, our DFT code and VASP differed by 0.01 eV per atom on average in the coupling's effect on the formation energy.", "The hull is built from a list of measured and predicted phases of these elements, in the same method. Most of those were relaxed by a learned potential and then loosely by DFT, which in a few left the potential's cell as it was.", "In our tests the cohesive energies of 22 transition metals missed by 0.4 eV per atom on average, and a compound carries its elements' errors in proportion.", "The states at the Fermi level are averaged over about 0.1 eV.", "The formation energy is relative to bcc Nb and hcp Re."], "structure": {"cell": {"a": 3.191}, "sites": [["Nb", "1a", 0, 0, 0], ["Re", "1b", 0.5, 0.5, 0.5]], "relaxed_in": "r²SCAN", "before_relaxation": {"source": "a calculated one from the Open Quantum Materials Database", "space_group": "Pm-3m", "cell": {"a": 3.202}, "sites": [["Nb", "1a", 0, 0, 0], ["Re", "1b", 0.5, 0.5, 0.5]]}}, "values": {"formation_energy_eV_per_atom": -0.358, "energy_above_hull_meV_per_atom": 0, "cohesive_energy_eV_per_atom": 7.34, "band_gap_eV": 0.0, "states_at_fermi_level_per_eV_per_atom": 0.22, "unenhanced_sommerfeld_coefficient_mJ_per_K2_per_mol_of_atoms": 0.53, "density_g_per_cm3": 14.27, "volume_Å3_per_atom": 16.24, "magnetic_order": "none", "formation_energy_with_spin_orbit_eV_per_atom": -0.337, "band_gap_with_spin_orbit_eV": 0.0, "states_at_fermi_level_with_spin_orbit_per_eV_per_atom": 0.23, "dimensions_of_bonding": 3, "is_polar": false, "nearest_neighbours_Å": {"Nb–Re": 2.76}, "neighbours": {"Nb": "8 Re at 2.76 Å and 6 Nb at 3.19 Å", "Re": "8 Nb at 2.76 Å and 6 Re at 3.19 Å"}, "lowest_mixture_of_other_formulas": [{"formula": "Nb5Re3", "space_group": "P4/mmm", "share_of_atoms": 0.724, "formation_energy_eV_per_atom": -0.312, "structure_is_from": "Alexandria"}, {"formula": "Nb5Re24", "space_group": "I-43m", "share_of_atoms": 0.276, "formation_energy_eV_per_atom": -0.174, "structure_is_from": "OQMD"}], "energy_above_that_mixture_meV_per_atom": -84}, "measured": ["Measured on NbRe (phase not stated): band gap 0 eV (a metal, no gap).", "Measured on Nb0.5Re0.5 (alloy, σ, P42/mnm): density 14.4 g/cm³."], "notes_on_the_results": {"notes": ["Another structure of this formula, one from the Materials Project in space group Cmmm, lies 152 meV per atom above the crystal.", "The relaxed crystal is itself among the listed phases, one from OQMD.", "No lower state came from starting with parallel spins.", "Its electrons could fill whole bands, but these overlap the next by at least 1.76 eV."]}, "run_times": {"relaxation_and_ground_state": ["The learned potential PET-MAD, first guess at the structure, which DFT may not use (2 atoms): 8 s on 4 vCPUs (AMD EPYC).", "Our DFT code, r²SCAN single point, 4 runs (2 atoms): from 2 s (256 k-points, spin-polarised) to 5 s (13×13×13 k-mesh, spin-polarised, light settings) on 4 vCPUs, summing to 13 s.", "Our DFT code, r²SCAN relaxation, 2 runs (2 atoms): 3 s (2,916 k-points, 6 steps) and 5 s (6,912 k-points, 4 steps) on 4 vCPUs (AMD EPYC).", "Our DFT code, r²SCAN single point with band energies (2 atoms, 1,372 k-points, bands at 231 k-points): 5 s on 4 vCPUs (Intel Xeon).", "Our DFT code, r²SCAN single point with density of states (2 atoms, 4,394 k-points): 7 s on 4 vCPUs (Intel Xeon).", "Our DFT code, r²SCAN+SOC single point with density of states (2 atoms, 4,394 k-points): 7 s on 4 vCPUs (AMD EPYC).", "Together these used 3.2 vCPU-minutes."]}}